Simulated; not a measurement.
{"formula": "Na2Mn(SO4)2", "space_group": "C2/c", "property": "relaxed structure and formation energy", "method": {"name": "r²SCAN+U (U = 1.7 eV on Mn)", "program": "dft", "known_error": "On oxides and halides with a U in our tests, it missed measured formation enthalpies by 0.03 eV per atom and volumes by 1% on average. Its competing phases and elements may have used one too. Put on one zero, their energies agreed within 0.13 meV per atom in nine of ten, but about one magnetic run in fifty ended in another state."}, "notes": ["The hull is built from a list of measured and predicted phases of these elements, in the same method. Most of those were relaxed by a learned potential and then loosely by DFT, which in a few left the potential's cell as it was.", "The energies of the metals with a U, and of O₂, F₂ and Cl₂, each have a shift that is fitted to measured formation enthalpies.", "A label such as O1 counts that element's sites, in the structure's order.", "The formation energy is relative to bcc Na, Mn's fitted energy, orthorhombic S₈ and O₂'s fitted energy.", "Our list of phases has no other structure of this formula, so none was compared.", "Its gap is called direct or indirect in the zone of the magnetic cell, which is twice as large as the crystal's primitive cell and folds its bands.", "In our tests on oxides of divalent Mn or Ni, the gap in r²SCAN with a U was mostly too narrow, by up to 1.8 eV.", "r²SCAN+U can choose the wrong magnetic order, or give one to a crystal that really has none."], "structure": {"cell": {"a": 10.067, "b": 8.132, "c": 8.676, "beta": 116.68}, "sites": [["Na", "8f", 0.137, 0.0532, 0.4404], ["Mn", "4e", 0, 0.5789, 0.25], ["S", "8f", 0.1901, 0.2865, 0.1872], ["O", "8f", 0.1111, 0.1277, 0.141], ["O", "8f", 0.1464, 0.3949, 0.0357], ["O", "8f", 0.1464, 0.2389, 0.7308], ["O", "8f", 0.1543, 0.369, 0.3173]], "relaxed_in": "r²SCAN+U (U = 1.7 eV on Mn)", "before_relaxation": {"source": "a measured one from the Crystallography Open Database", "space_group": "C2/c", "cell": {"a": 10.101, "b": 8.24, "c": 8.73, "beta": 114.64}, "sites": [["Na", "8f", 0.1341, 0.0568, 0.4357], ["Mn", "4e", 0, 0.5725, 0.25], ["S", "8f", 0.187, 0.2885, 0.1851], ["O", "8f", 0.1151, 0.1302, 0.1327], ["O", "8f", 0.1268, 0.4092, 0.0397], ["O", "8f", 0.152, 0.2361, 0.7517], ["O", "8f", 0.1635, 0.3465, 0.3284]]}}, "values": {"formation_energy_eV_per_atom": -1.964, "energy_above_hull_meV_per_atom": 1, "band_gap_eV": 5.0, "gap_is_direct": false, "least_direct_gap_eV": 5.04, "density_g_per_cm3": 3.07, "volume_Å3_per_atom": 12.2, "magnetic_order": "antiferromagnetic", "kind_of_order_is_decided_in_this_method": true, "net_moment_μB_per_formula_unit": 0.0, "dimensions_of_bonding": 3, "is_polar": false, "nearest_neighbours_Å": {"S–O": 1.47, "Mn–O": 2.15, "Na–O": 2.3}, "neighbours": {"Na": "8 O at 2.30 to 3.02 Å [2 more O at 3.49 to 3.57 Å]", "Mn": "6 O (2 at 2.15, 2 at 2.20 and 2 at 2.25 Å)", "S": "4 O (1 at 1.47, 2 at 1.48 and 1 at 1.49 Å)", "O1": "1 S at 1.47 Å and 3 Na (1 at 2.35, 1 at 2.38 and 1 at 2.56 Å)", "O2": "1 S at 1.48 Å, 1 Mn at 2.25 Å and 1 Na at 2.46 Å", "O3": "1 S at 1.48 Å, 1 Mn at 2.15 Å (S–O–Mn 135°) and 2 Na at 2.90 and 3.02 Å", "O4": "1 S at 1.49 Å, 1 Mn at 2.20 Å and 2 Na at 2.30 and 2.82 Å"}, "shortest_distances_of_other_pairs_Å": {"Na–S": 3.13, "Na–Na": 3.22, "Na–Mn": 3.59}, "lowest_mixture_of_other_formulas": [{"formula": "Na6Mn(SO4)4", "space_group": "P2_1/c", "share_of_atoms": 0.692, "formation_energy_eV_per_atom": -2.017, "structure_is_from": "the Materials Project"}, {"formula": "MnSO4", "space_group": "Cmcm", "share_of_atoms": 0.308, "formation_energy_eV_per_atom": -1.848, "structure_is_from": "the Materials Project"}], "energy_above_that_mixture_meV_per_atom": 1}, "measured": ["Measured at 500 K: a = 10.101 Å, b = 8.240 Å, c = 8.730 Å and β = 114.64° (Inorganic Chemistry, 2009; COD 4302794). That crystal was hot, and may have another form when cold. The relaxed one has no thermal expansion. The relaxed volume is 3.9% smaller. In the measured cell, the relaxed fractional coordinates put every atom within 0.25 Å of its measured place.", "Measured on Na2Mn(SO4)2 (phase not stated): formation enthalpy -585.5 kcal/mol, or -1.953 eV/atom (298 K).", "Measured on Na2Mn(SO4)2 (phase not stated): formation enthalpy -585.5 kcal/mol (298 K)."], "notes_on_the_results": {"notes": ["DFT reaches this structure both by itself and after a learned potential has taken the relaxation's first steps. No distortion of lower symmetry was looked for, except any that an order of spins or orbitals brings, so the crystal may be unstable against one.", "Through its 8 O, Na shares edges with 5 Na, 1 Mn and 3 S, and corners with 3 Mn and 2 S. Through its 6 O, Mn shares edges with 2 Na, and corners with 6 Na and 6 S. Through its 4 O, S shares edges with 3 Na, and corners with 2 Na and 3 Mn.", "Occupations of the d shells' natural orbitals, out of 1 for each spin, with U = 1.7 eV on Mn: Mn, majority 1.00 × 3, 0.99 × 2 and minority 0.08, 0.06, 0.03, 0.02 × 2."]}, "run_times": {"relaxation_and_ground_state": ["The learned potential PET-OMat, first guess at the structure, which DFT may not use (26 atoms): 18 s on 4 vCPUs (AMD EPYC).", "r²SCAN+U single point, 18 runs (spin-polarised): from 6 s (26 atoms, 48 k-points, light settings) to 35 s (52 atoms, 72 k-points) on 16 vCPUs (AMD EPYC), summing to 4.3 min.", "r²SCAN+U relaxation, 2 runs (26 atoms, spin-polarised, 7 steps): 15 s (18 k-points) and 23 s (32 k-points) on 16 vCPUs (AMD EPYC).", "r²SCAN+U single point with band energies, 2 runs (52 atoms, 72 k-points, spin-polarised): 49 s (bands at 28 k-points) and 94 s (bands at 76 k-points) on 16 vCPUs (AMD EPYC).", "Together these used 2.0 vCPU-hours."]}}